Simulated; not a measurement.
{"series": "The resistance that guests add to the (11-21)[1-100] symmetric tilt boundary of Ru (hcp)", "what_changes": "the guest", "about": "These values are gathered from the members' own records, and the series may have further members that aren't given here. A pair of members is compared in the methods that have both. The methods disagree on it if two put it in opposite orders, each by more than any stated margin, and it's otherwise too close to tell if one is within that margin. Signs are counted likewise. A percentage is null where the mean size is within the margin. Agreement between methods doesn't show that they're right.", "quantities": [{"quantity": "the added specific resistance at 1.19 guests per nm², in fΩ m²", "methods_and_checks": [{"for": ["Ag", "Al", "B", "C", "Cl", "Cu", "F", "H", "Mg", "Mo", "N", "Ni", "O", "P", "S", "Sc", "Si", "Sn", "Ta", "Ti", "W", "Zn"], "about": "Landauer transmission from plane-wave DFT, in r²SCAN, PBEsol and LAK (the meta-GGA of Lebeda, Aschebrock and Kümmel), across one flat, ordered boundary that r²SCAN relaxed from potentials' proposals. The resistance leaves out the perfect crystals' ballistic one. We found no usable measurement of what a known amount of an impurity adds to a boundary's resistance. On elemental metals' clean boundaries this method missed its lab check, as in earlier studies, since real polycrystals resisted up to several times as much. The guests are an ordered array, relaxed from the lowest site that a dilute search found."}, {"for": ["Co", "Mn"], "about": "The resistance leaves out the perfect crystals' ballistic one. We found no usable measurement of what a known amount of an impurity adds to a boundary's resistance. On elemental metals' clean boundaries this method missed its lab check, as in earlier studies, since real polycrystals resisted up to several times as much. The guests are an ordered array, relaxed from the lowest site that a dilute search found."}], "members": [{"member": "Ag", "note": "The clean boundary has 0.396 fΩ m² in r²SCAN. In r²SCAN and PBEsol and LAK this cell or the clean one lacks the second, refined self-consistent run, so their difference is less sure.", "r²SCAN": 0.082, "PBEsol": 0.08, "LAK": 0.084}, {"member": "Al", "note": "The clean boundary has 0.396 fΩ m² in r²SCAN. In r²SCAN and PBEsol and LAK this cell or the clean one lacks the second, refined self-consistent run, so their difference is less sure.", "r²SCAN": 0.092, "PBEsol": 0.093, "LAK": 0.092}, {"member": "B", "note": "The clean boundary has 0.396 fΩ m² in r²SCAN. In r²SCAN and PBEsol and LAK this cell or the clean one lacks the second, refined self-consistent run, so their difference is less sure.", "r²SCAN": 0.076, "PBEsol": 0.076, "LAK": 0.079}, {"member": "C", "note": "The clean boundary has 0.396 fΩ m² in r²SCAN. In LAK this cell or the clean one lacks the second, refined self-consistent run, so their difference is less sure.", "r²SCAN": 0.075, "PBEsol": 0.075, "LAK": 0.077}, {"member": "Cl", "note": "The clean boundary has 0.396 fΩ m² in r²SCAN. In LAK this cell or the clean one lacks the second, refined self-consistent run, so their difference is less sure.", "r²SCAN": 0.107, "PBEsol": 0.105, "LAK": 0.109}, {"member": "Co", "r²SCAN": 0.035, "PBEsol": 0.024, "LDA": 0.023}, {"member": "Cu", "note": "The clean boundary has 0.396 fΩ m² in r²SCAN. In r²SCAN and PBEsol and LAK this cell or the clean one lacks the second, refined self-consistent run, so their difference is less sure.", "r²SCAN": 0.064, "PBEsol": 0.064, "LAK": 0.065}, {"member": "F", "note": "The clean boundary has 0.396 fΩ m² in r²SCAN. In r²SCAN and LAK this cell or the clean one lacks the second, refined self-consistent run, so their difference is less sure.", "r²SCAN": 0.124, "PBEsol": 0.124, "LAK": 0.124}, {"member": "H", "note": "The clean boundary has 0.396 fΩ m² in r²SCAN. In r²SCAN the guest hardly binds to this boundary, if at all, so it wouldn't gather there. Its site lies 0.9 Å from the plane. In r²SCAN and LAK this cell or the clean one lacks the second, refined self-consistent run, so their difference is less sure.", "r²SCAN": 0.011, "PBEsol": 0.011, "LAK": 0.01}, {"member": "Mg", "note": "The clean boundary has 0.396 fΩ m² in r²SCAN. In r²SCAN and PBEsol and LAK this cell or the clean one lacks the second, refined self-consistent run, so their difference is less sure.", "r²SCAN": 0.108, "PBEsol": 0.109, "LAK": 0.109}, {"member": "Mn", "r²SCAN": 0.053, "PBEsol": 0.032, "LDA": 0.026}, {"member": "Mo", "note": "The clean boundary has 0.396 fΩ m² in r²SCAN. In r²SCAN and PBEsol and LAK this cell or the clean one lacks the second, refined self-consistent run, so their difference is less sure.", "r²SCAN": 0.031, "PBEsol": 0.029, "LAK": 0.033}, {"member": "N", "note": "The clean boundary has 0.396 fΩ m² in r²SCAN. In r²SCAN and PBEsol and LAK this cell or the clean one lacks the second, refined self-consistent run, so their difference is less sure.", "r²SCAN": 0.068, "PBEsol": 0.067, "LAK": 0.071}, {"member": "Ni", "note": "The clean boundary has 0.396 fΩ m² in r²SCAN. In r²SCAN and PBEsol and LAK this cell or the clean one lacks the second, refined self-consistent run, so their difference is less sure.", "r²SCAN": 0.04, "PBEsol": 0.04, "LAK": 0.04}, {"member": "O", "note": "The clean boundary has 0.396 fΩ m² in r²SCAN. In r²SCAN and LAK this cell or the clean one lacks the second, refined self-consistent run, so their difference is less sure.", "r²SCAN": 0.11, "PBEsol": 0.111, "LAK": 0.111}, {"member": "P", "note": "The clean boundary has 0.396 fΩ m² in r²SCAN. In r²SCAN and PBEsol and LAK this cell or the clean one lacks the second, refined self-consistent run, so their difference is less sure.", "r²SCAN": 0.107, "PBEsol": 0.107, "LAK": 0.108}, {"member": "S", "note": "The clean boundary has 0.396 fΩ m² in r²SCAN. In r²SCAN and PBEsol and LAK this cell or the clean one lacks the second, refined self-consistent run, so their difference is less sure.", "r²SCAN": 0.127, "PBEsol": 0.127, "LAK": 0.128}, {"member": "Sc", "note": "The clean boundary has 0.396 fΩ m² in r²SCAN. In r²SCAN and PBEsol and LAK this cell or the clean one lacks the second, refined self-consistent run, so their difference is less sure.", "r²SCAN": 0.103, "PBEsol": 0.103, "LAK": 0.105}, {"member": "Si", "note": "The clean boundary has 0.396 fΩ m² in r²SCAN. In r²SCAN and PBEsol and LAK this cell or the clean one lacks the second, refined self-consistent run, so their difference is less sure.", "r²SCAN": 0.089, "PBEsol": 0.09, "LAK": 0.088}, {"member": "Sn", "note": "The clean boundary has 0.396 fΩ m² in r²SCAN. In r²SCAN and PBEsol and LAK this cell or the clean one lacks the second, refined self-consistent run, so their difference is less sure.", "r²SCAN": 0.117, "PBEsol": 0.117, "LAK": 0.118}, {"member": "Ta", "note": "The clean boundary has 0.396 fΩ m² in r²SCAN. In r²SCAN and PBEsol and LAK this cell or the clean one lacks the second, refined self-consistent run, so their difference is less sure.", "r²SCAN": 0.061, "PBEsol": 0.06, "LAK": 0.064}, {"member": "Ti", "note": "The clean boundary has 0.396 fΩ m² in r²SCAN. In r²SCAN and PBEsol and LAK this cell or the clean one lacks the second, refined self-consistent run, so their difference is less sure.", "r²SCAN": 0.062, "PBEsol": 0.062, "LAK": 0.064}, {"member": "W", "note": "The clean boundary has 0.396 fΩ m² in r²SCAN. In r²SCAN and PBEsol and LAK this cell or the clean one lacks the second, refined self-consistent run, so their difference is less sure.", "r²SCAN": 0.039, "PBEsol": 0.037, "LAK": 0.042}, {"member": "Zn", "note": "The clean boundary has 0.396 fΩ m² in r²SCAN. In r²SCAN and PBEsol and LAK this cell or the clean one lacks the second, refined self-consistent run, so their difference is less sure.", "r²SCAN": 0.088, "PBEsol": 0.088, "LAK": 0.089}], "agreement": {"margin": 0.012, "PBEsol against r²SCAN": {"on_each_member's_sign": {"agree": 23, "disagree": 0, "too_close_to_tell": 1}, "on_each_pair's_order": {"agree": 224, "disagree": 0, "too_close_to_tell": 52}, "mean_difference": -0.00158, "mean_absolute_difference_as_percent_of_the_mean_size": 2.5, "mean_absolute_difference_in_changes_between_members_as_percent_of_their_mean_size": 9.1}, "LAK against r²SCAN": {"on_each_member's_sign": {"agree": 21, "disagree": 0, "too_close_to_tell": 1}, "on_each_pair's_order": {"agree": 187, "disagree": 0, "too_close_to_tell": 44}, "mean_difference": 0.00132, "mean_absolute_difference_as_percent_of_the_mean_size": 1.9, "mean_absolute_difference_in_changes_between_members_as_percent_of_their_mean_size": 3.8}, "LDA against r²SCAN": {"on_each_member's_sign": {"agree": 2, "disagree": 0}, "on_each_pair's_order": {"agree": 0, "disagree": 0, "too_close_to_tell": 1}, "mean_difference": -0.0195, "mean_absolute_difference_as_percent_of_the_mean_size": 44.3, "mean_absolute_difference_in_changes_between_members_as_percent_of_their_mean_size": 83.3}}}, {"quantity": "the added specific resistance at 2.39 guests per nm², in fΩ m²", "methods_and_checks": [{"for": ["Ag", "Al", "B", "C", "Cl", "Cu", "F", "H", "Mg", "Mo", "N", "Ni", "O", "P", "S", "Sc", "Si", "Sn", "Ta", "Ti", "W", "Zn"], "about": "Landauer transmission from plane-wave DFT, in r²SCAN, PBEsol and LAK (the meta-GGA of Lebeda, Aschebrock and Kümmel), across one flat, ordered boundary that r²SCAN relaxed from potentials' proposals. The resistance leaves out the perfect crystals' ballistic one. We found no usable measurement of what a known amount of an impurity adds to a boundary's resistance. On elemental metals' clean boundaries this method missed its lab check, as in earlier studies, since real polycrystals resisted up to several times as much. The guests are an ordered array, relaxed from the lowest site that a dilute search found."}, {"for": ["Co", "Mn"], "about": "The resistance leaves out the perfect crystals' ballistic one. We found no usable measurement of what a known amount of an impurity adds to a boundary's resistance. On elemental metals' clean boundaries this method missed its lab check, as in earlier studies, since real polycrystals resisted up to several times as much. The guests are an ordered array, relaxed from the lowest site that a dilute search found."}], "members": [{"member": "Ag", "note": "The clean boundary has 0.396 fΩ m² in r²SCAN. In r²SCAN and PBEsol and LAK this cell or the clean one lacks the second, refined self-consistent run, so their difference is less sure.", "r²SCAN": 0.114, "PBEsol": 0.112, "LAK": 0.117}, {"member": "Al", "note": "The clean boundary has 0.396 fΩ m² in r²SCAN. In r²SCAN and PBEsol and LAK this cell or the clean one lacks the second, refined self-consistent run, so their difference is less sure.", "r²SCAN": 0.138, "PBEsol": 0.139, "LAK": 0.14}, {"member": "B", "note": "The clean boundary has 0.396 fΩ m² in r²SCAN. In r²SCAN and PBEsol and LAK this cell or the clean one lacks the second, refined self-consistent run, so their difference is less sure.", "r²SCAN": 0.15, "PBEsol": 0.15, "LAK": 0.155}, {"member": "C", "note": "The clean boundary has 0.396 fΩ m² in r²SCAN.", "r²SCAN": 0.145, "PBEsol": 0.145, "LAK": 0.148}, {"member": "Cl", "note": "The clean boundary has 0.396 fΩ m² in r²SCAN.", "r²SCAN": 0.171, "PBEsol": 0.173, "LAK": 0.171}, {"member": "Co", "r²SCAN": 0.049, "PBEsol": 0.032, "LDA": 0.03}, {"member": "Cu", "note": "The clean boundary has 0.396 fΩ m² in r²SCAN. In r²SCAN and PBEsol and LAK this cell or the clean one lacks the second, refined self-consistent run, so their difference is less sure.", "r²SCAN": 0.089, "PBEsol": 0.089, "LAK": 0.088}, {"member": "F", "note": "The clean boundary has 0.396 fΩ m² in r²SCAN. From its start at the searched site the grains slid by 0.3 Å, and neighbours' distances changed by up to 0.7 Å. So the boundary has changed its form, and the added resistance includes that.", "r²SCAN": 0.211, "PBEsol": 0.217, "LAK": 0.205}, {"member": "H", "note": "The clean boundary has 0.396 fΩ m² in r²SCAN. In r²SCAN the guest hardly binds to this boundary, if at all, so it wouldn't gather there. Its site lies 0.9 Å from the plane.", "r²SCAN": 0.026, "PBEsol": 0.025, "LAK": 0.026}, {"member": "Mg", "note": "The clean boundary has 0.396 fΩ m² in r²SCAN. In r²SCAN and PBEsol and LAK this cell or the clean one lacks the second, refined self-consistent run, so their difference is less sure.", "r²SCAN": 0.185, "PBEsol": 0.185, "LAK": 0.186}, {"member": "Mn", "r²SCAN": 0.086, "PBEsol": 0.048, "LDA": 0.038}, {"member": "Mo", "note": "The clean boundary has 0.396 fΩ m² in r²SCAN. In r²SCAN and PBEsol and LAK this cell or the clean one lacks the second, refined self-consistent run, so their difference is less sure.", "r²SCAN": 0.045, "PBEsol": 0.042, "LAK": 0.048}, {"member": "N", "note": "The clean boundary has 0.396 fΩ m² in r²SCAN. In r²SCAN and PBEsol and LAK this cell or the clean one lacks the second, refined self-consistent run, so their difference is less sure.", "r²SCAN": 0.109, "PBEsol": 0.108, "LAK": 0.112}, {"member": "Ni", "note": "The clean boundary has 0.396 fΩ m² in r²SCAN. In r²SCAN and PBEsol and LAK this cell or the clean one lacks the second, refined self-consistent run, so their difference is less sure.", "r²SCAN": 0.061, "PBEsol": 0.062, "LAK": 0.059}, {"member": "O", "note": "The clean boundary has 0.396 fΩ m² in r²SCAN.", "r²SCAN": 0.163, "PBEsol": 0.161, "LAK": 0.168}, {"member": "P", "note": "The clean boundary has 0.396 fΩ m² in r²SCAN. In r²SCAN and PBEsol and LAK this cell or the clean one lacks the second, refined self-consistent run, so their difference is less sure.", "r²SCAN": 0.216, "PBEsol": 0.217, "LAK": 0.216}, {"member": "S", "note": "The clean boundary has 0.396 fΩ m² in r²SCAN. In r²SCAN and PBEsol and LAK this cell or the clean one lacks the second, refined self-consistent run, so their difference is less sure.", "r²SCAN": 0.233, "PBEsol": 0.233, "LAK": 0.235}, {"member": "Sc", "note": "The clean boundary has 0.396 fΩ m² in r²SCAN. In r²SCAN and PBEsol and LAK this cell or the clean one lacks the second, refined self-consistent run, so their difference is less sure.", "r²SCAN": 0.179, "PBEsol": 0.178, "LAK": 0.18}, {"member": "Si", "note": "The clean boundary has 0.396 fΩ m² in r²SCAN. From its start at the searched site the grains slid by 0.4 Å, and neighbours' distances changed by up to 0.3 Å. So the boundary has changed its form, and the added resistance includes that. In r²SCAN and PBEsol and LAK this cell or the clean one lacks the second, refined self-consistent run, so their difference is less sure.", "r²SCAN": 0.149, "PBEsol": 0.151, "LAK": 0.149}, {"member": "Sn", "note": "The clean boundary has 0.396 fΩ m² in r²SCAN. In r²SCAN and PBEsol and LAK this cell or the clean one lacks the second, refined self-consistent run, so their difference is less sure.", "r²SCAN": 0.163, "PBEsol": 0.162, "LAK": 0.166}, {"member": "Ta", "note": "The clean boundary has 0.396 fΩ m² in r²SCAN. In r²SCAN and PBEsol and LAK this cell or the clean one lacks the second, refined self-consistent run, so their difference is less sure.", "r²SCAN": 0.101, "PBEsol": 0.097, "LAK": 0.108}, {"member": "Ti", "note": "The clean boundary has 0.396 fΩ m² in r²SCAN. In r²SCAN and PBEsol and LAK this cell or the clean one lacks the second, refined self-consistent run, so their difference is less sure.", "r²SCAN": 0.115, "PBEsol": 0.113, "LAK": 0.118}, {"member": "W", "note": "The clean boundary has 0.396 fΩ m² in r²SCAN. In r²SCAN and PBEsol and LAK this cell or the clean one lacks the second, refined self-consistent run, so their difference is less sure.", "r²SCAN": 0.057, "PBEsol": 0.053, "LAK": 0.064}, {"member": "Zn", "note": "The clean boundary has 0.396 fΩ m² in r²SCAN. In r²SCAN and PBEsol and LAK this cell or the clean one lacks the second, refined self-consistent run, so their difference is less sure.", "r²SCAN": 0.121, "PBEsol": 0.121, "LAK": 0.121}], "agreement": {"margin": 0.012, "PBEsol against r²SCAN": {"on_each_member's_sign": {"agree": 24, "disagree": 0}, "on_each_pair's_order": {"agree": 241, "disagree": 1, "too_close_to_tell": 34}, "mean_difference": -0.00263, "mean_absolute_difference_as_percent_of_the_mean_size": 2.9, "mean_absolute_difference_in_changes_between_members_as_percent_of_their_mean_size": 9.6}, "LAK against r²SCAN": {"on_each_member's_sign": {"agree": 22, "disagree": 0}, "on_each_pair's_order": {"agree": 204, "disagree": 0, "too_close_to_tell": 27}, "mean_difference": 0.00177, "mean_absolute_difference_as_percent_of_the_mean_size": 1.9, "mean_absolute_difference_in_changes_between_members_as_percent_of_their_mean_size": 5.0}, "LDA against r²SCAN": {"on_each_member's_sign": {"agree": 2, "disagree": 0}, "on_each_pair's_order": {"agree": 0, "disagree": 0, "too_close_to_tell": 1}, "mean_difference": -0.0335, "mean_absolute_difference_as_percent_of_the_mean_size": 49.6, "mean_absolute_difference_in_changes_between_members_as_percent_of_their_mean_size": 78.4}}}, {"quantity": "the added specific resistance at 4.77 guests per nm², in fΩ m²", "methods_and_checks": [{"for": ["Ag", "Al", "B", "C", "Cl", "Cu", "F", "H", "Mg", "Mo", "N", "Ni", "O", "P", "S", "Sc", "Si", "Sn", "Ta", "Ti", "W", "Zn"], "about": "Landauer transmission from plane-wave DFT, in r²SCAN, PBEsol and LAK (the meta-GGA of Lebeda, Aschebrock and Kümmel), across one flat, ordered boundary that r²SCAN relaxed from potentials' proposals. The resistance leaves out the perfect crystals' ballistic one. We found no usable measurement of what a known amount of an impurity adds to a boundary's resistance. On elemental metals' clean boundaries this method missed its lab check, as in earlier studies, since real polycrystals resisted up to several times as much. The guests are an ordered array, relaxed from the lowest site that a dilute search found."}, {"for": ["Co", "Mn"], "about": "The resistance leaves out the perfect crystals' ballistic one. We found no usable measurement of what a known amount of an impurity adds to a boundary's resistance. On elemental metals' clean boundaries this method missed its lab check, as in earlier studies, since real polycrystals resisted up to several times as much. The guests are an ordered array, relaxed from the lowest site that a dilute search found."}], "members": [{"member": "Ag", "note": "The clean boundary has 0.396 fΩ m² in r²SCAN. In r²SCAN and PBEsol and LAK this cell or the clean one lacks the second, refined self-consistent run, so their difference is less sure.", "r²SCAN": 0.307, "PBEsol": 0.305, "LAK": 0.313}, {"member": "Al", "note": "The clean boundary has 0.396 fΩ m² in r²SCAN. From its start at the searched site the grains slid by 0.5 Å, and neighbours' distances changed by up to 0.5 Å. So the boundary has changed its form, and the added resistance includes that. In r²SCAN and PBEsol and LAK this cell or the clean one lacks the second, refined self-consistent run, so their difference is less sure.", "r²SCAN": 0.262, "PBEsol": 0.266, "LAK": 0.26}, {"member": "B", "note": "The clean boundary has 0.396 fΩ m² in r²SCAN. In r²SCAN and PBEsol and LAK this cell or the clean one lacks the second, refined self-consistent run, so their difference is less sure.", "r²SCAN": 0.256, "PBEsol": 0.249, "LAK": 0.266}, {"member": "C", "note": "The clean boundary has 0.396 fΩ m² in r²SCAN.", "r²SCAN": 0.25, "PBEsol": 0.247, "LAK": 0.255}, {"member": "Cl", "note": "The clean boundary has 0.396 fΩ m² in r²SCAN. From its start at the searched site the grains slid by 0.4 Å, and neighbours' distances changed by up to 0.2 Å. So the boundary has changed its form, and the added resistance includes that.", "r²SCAN": 0.236, "PBEsol": 0.238, "LAK": 0.234}, {"member": "Co", "r²SCAN": 0.052, "PBEsol": 0.031, "LDA": 0.035}, {"member": "Cu", "note": "The clean boundary has 0.396 fΩ m² in r²SCAN. In r²SCAN and PBEsol and LAK this cell or the clean one lacks the second, refined self-consistent run, so their difference is less sure.", "r²SCAN": 0.179, "PBEsol": 0.179, "LAK": 0.181}, {"member": "F", "note": "The clean boundary has 0.396 fΩ m² in r²SCAN. From its start at the searched site the grains slid by 0.8 Å, and neighbours' distances changed by up to 1.0 Å. So the boundary has changed its form, and the added resistance includes that.", "r²SCAN": 0.379, "PBEsol": 0.367, "LAK": 0.396}, {"member": "H", "note": "The clean boundary has 0.396 fΩ m² in r²SCAN. In r²SCAN the guest hardly binds to this boundary, if at all, so it wouldn't gather there. Its site lies 0.9 Å from the plane.", "r²SCAN": 0.048, "PBEsol": 0.047, "LAK": 0.049}, {"member": "Mg", "note": "The clean boundary has 0.396 fΩ m² in r²SCAN. From its start at the searched site the grains slid by 0.8 Å, and neighbours' distances changed by up to 0.7 Å. So the boundary has changed its form, and the added resistance includes that. In r²SCAN and PBEsol and LAK this cell or the clean one lacks the second, refined self-consistent run, so their difference is less sure.", "r²SCAN": 0.262, "PBEsol": 0.263, "LAK": 0.262}, {"member": "Mn", "r²SCAN": 0.14, "PBEsol": 0.08, "LDA": 0.062}, {"member": "Mo", "note": "The clean boundary has 0.396 fΩ m² in r²SCAN. In r²SCAN and PBEsol and LAK this cell or the clean one lacks the second, refined self-consistent run, so their difference is less sure.", "r²SCAN": 0.087, "PBEsol": 0.083, "LAK": 0.093}, {"member": "N", "note": "The clean boundary has 0.396 fΩ m² in r²SCAN. From its start at the searched site the grains slid by 0.4 Å, and neighbours' distances changed by up to 0.3 Å. So the boundary has changed its form, and the added resistance includes that. In r²SCAN and PBEsol and LAK this cell or the clean one lacks the second, refined self-consistent run, so their difference is less sure.", "r²SCAN": 0.159, "PBEsol": 0.162, "LAK": 0.159}, {"member": "Ni", "note": "The clean boundary has 0.396 fΩ m² in r²SCAN. In r²SCAN and PBEsol and LAK this cell or the clean one lacks the second, refined self-consistent run, so their difference is less sure.", "r²SCAN": 0.042, "PBEsol": 0.046, "LAK": 0.036}, {"member": "O", "note": "The clean boundary has 0.396 fΩ m² in r²SCAN. From its start at the searched site the grains slid by 0.3 Å, and neighbours' distances changed by up to 0.8 Å. So the boundary has changed its form, and the added resistance includes that.", "r²SCAN": 0.339, "PBEsol": 0.336, "LAK": 0.337}, {"member": "P", "note": "The clean boundary has 0.396 fΩ m² in r²SCAN. From its start at the searched site the grains slid by 0.4 Å, and neighbours' distances changed by up to 0.2 Å. So the boundary has changed its form, and the added resistance includes that. In r²SCAN and PBEsol and LAK this cell or the clean one lacks the second, refined self-consistent run, so their difference is less sure.", "r²SCAN": 0.409, "PBEsol": 0.41, "LAK": 0.413}, {"member": "S", "note": "The clean boundary has 0.396 fΩ m² in r²SCAN. In r²SCAN and PBEsol and LAK this cell or the clean one lacks the second, refined self-consistent run, so their difference is less sure.", "r²SCAN": 0.431, "PBEsol": 0.43, "LAK": 0.437}, {"member": "Sc", "note": "The clean boundary has 0.396 fΩ m² in r²SCAN. In r²SCAN and PBEsol and LAK this cell or the clean one lacks the second, refined self-consistent run, so their difference is less sure.", "r²SCAN": 0.283, "PBEsol": 0.278, "LAK": 0.29}, {"member": "Si", "note": "The clean boundary has 0.396 fΩ m² in r²SCAN. From its start at the searched site the grains slid by 0.5 Å, and neighbours' distances changed by up to 0.4 Å. So the boundary has changed its form, and the added resistance includes that. In r²SCAN and PBEsol and LAK this cell or the clean one lacks the second, refined self-consistent run, so their difference is less sure.", "r²SCAN": 0.301, "PBEsol": 0.305, "LAK": 0.3}, {"member": "Sn", "note": "The clean boundary has 0.396 fΩ m² in r²SCAN. From its start at the searched site the grains slid by 0.4 Å, and neighbours' distances changed by up to 0.5 Å. So the boundary has changed its form, and the added resistance includes that. In r²SCAN and PBEsol and LAK this cell or the clean one lacks the second, refined self-consistent run, so their difference is less sure.", "r²SCAN": 0.309, "PBEsol": 0.31, "LAK": 0.314}, {"member": "Ta", "note": "The clean boundary has 0.396 fΩ m² in r²SCAN. In r²SCAN and PBEsol and LAK this cell or the clean one lacks the second, refined self-consistent run, so their difference is less sure.", "r²SCAN": 0.215, "PBEsol": 0.207, "LAK": 0.231}, {"member": "Ti", "note": "The clean boundary has 0.396 fΩ m² in r²SCAN. In r²SCAN and PBEsol and LAK this cell or the clean one lacks the second, refined self-consistent run, so their difference is less sure.", "r²SCAN": 0.245, "PBEsol": 0.24, "LAK": 0.254}, {"member": "W", "note": "The clean boundary has 0.396 fΩ m² in r²SCAN. In r²SCAN and PBEsol and LAK this cell or the clean one lacks the second, refined self-consistent run, so their difference is less sure.", "r²SCAN": 0.117, "PBEsol": 0.112, "LAK": 0.131}, {"member": "Zn", "note": "The clean boundary has 0.396 fΩ m² in r²SCAN. From its start at the searched site the grains slid by 0.5 Å, and neighbours' distances changed by up to 0.4 Å. So the boundary has changed its form, and the added resistance includes that. In r²SCAN and PBEsol and LAK this cell or the clean one lacks the second, refined self-consistent run, so their difference is less sure.", "r²SCAN": 0.228, "PBEsol": 0.229, "LAK": 0.229}], "agreement": {"margin": 0.012, "PBEsol against r²SCAN": {"on_each_member's_sign": {"agree": 24, "disagree": 0}, "on_each_pair's_order": {"agree": 254, "disagree": 1, "too_close_to_tell": 21}, "mean_difference": -0.00483, "mean_absolute_difference_as_percent_of_the_mean_size": 2.9, "mean_absolute_difference_in_changes_between_members_as_percent_of_their_mean_size": 8.2}, "LAK against r²SCAN": {"on_each_member's_sign": {"agree": 22, "disagree": 0}, "on_each_pair's_order": {"agree": 212, "disagree": 0, "too_close_to_tell": 19}, "mean_difference": 0.00436, "mean_absolute_difference_as_percent_of_the_mean_size": 2.3, "mean_absolute_difference_in_changes_between_members_as_percent_of_their_mean_size": 5.7}, "LDA against r²SCAN": {"on_each_member's_sign": {"agree": 2, "disagree": 0}, "on_each_pair's_order": {"agree": 1, "disagree": 0}, "mean_difference": -0.0475, "mean_absolute_difference_as_percent_of_the_mean_size": 49.5, "mean_absolute_difference_in_changes_between_members_as_percent_of_their_mean_size": 69.3}}}]}